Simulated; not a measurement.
{"formula": "Tm2CrS4", "space_group": "Pca2_1", "property": "spontaneous polarisation and its reversal", "method": {"name": "r²SCAN, by the Berry phase along a path from a relaxed non-polar structure, at 0 K", "program": "Our DFT code, with our own scripts for that structure, the path, the branch and the barrier", "known_error": "In our tests on 22 ferroelectric phases, the polarisation at 0 K was typically 28% from the one measured at finite temperature and usually too high, by half or more in all five with barriers under 5 meV per atom. At worst it was 6.6 times the measured one in SrBi₂Ta₂O₉ and 3.5 times in Sn₂P₂S₆, or 1.9 and 2.3 times other published values, which we took up only after seeing those misses. No measurement tests the barrier or the field."}, "notes": ["The polarisation is the change from the reference, a non-polar structure halfway to the reversed crystal, on the one branch that the Berry phase follows over 7 points of a path from there to the crystal, which are interpolated and not relaxed. It is the charge that this route carries, and one that moves other atoms, or turns whole molecules, can give another size or the opposite sign.", "The reference was relaxed with its symmetry held, and is given with its own axes, origin and order of sites.", "The ideal field comes from the path's steepest slope of the energy against the polarisation, with the whole crystal turning over at once. Real crystals switch at far lower fields, by moving the walls between domains, if they don't break down first.", "The tests that give the known error had no compound of Tm.", "The remaining notes are on the crystal's structure and ground state.", "Tm is calculated as trivalent, with its 4f electrons held in the core, so their moment and levels are left out. Its PAW file is pslibrary's, regenerated with an added f projector that was set by agreement with VASP.", "r²SCAN can choose the wrong magnetic order, or give one to a crystal that really has none.", "r²SCAN puts the magnetic metals Cr, Fe and Co too low in energy beside many of their compounds, so this crystal's energy above the hull may be too high."], "caution": "Some of these results are doubtful; see the notes after them.", "structure": {"cell": {"a": 12.438, "b": 7.413, "c": 12.442}, "sites": [["Tm", "4a", 0.1074, 0.1137, 0], ["Tm", "4a", 0.1288, 0.615, 0.361], ["Tm", "4a", 0.1347, 0.3657, 0.6935], ["Tm", "4a", 0.134, 0.8657, 0.6969], ["Cr", "4a", 0.1096, 0.6158, 0.9937], ["Cr", "4a", 0.1273, 0.1172, 0.3635], ["S", "4a", 0.009, 0.1175, 0.8085], ["S", "4a", 0.0258, 0.6178, 0.817], ["S", "4a", 0.0296, 0.6161, 0.5551], ["S", "4a", 0.0506, 0.1175, 0.5481], ["S", "4a", 0.21, 0.1147, 0.1865], ["S", "4a", 0.212, 0.6165, 0.1647], ["S", "4a", 0.2256, 0.8558, 0.9143], ["S", "4a", 0.238, 0.3522, 0.9083]], "relaxed_in": "r²SCAN", "starting_structure": "a calculated one from the Materials Project"}, "values": {"spontaneous_polarisation_μC_per_cm2": 9.5, "switching_barrier_upper_bound_meV_per_atom": 3.2, "polar_well_depth_upper_bound_meV_per_atom": 1.4, "ideal_switching_field_upper_bound_MV_per_cm": 9.5, "its_components_along_the_axes_μC_per_cm2": {"c": 9.5}, "quanta_between_branches_μC_per_cm2": {"c": 17.4}, "shifts_along_the_polarisation_Å": {"Tm1": 0.05, "Tm2": 0.08, "Tm3": 0.44, "Tm4": 0.06, "Cr1": 0.08, "Cr2": 0.0, "S1": 0.07, "S2": 0.12, "S3": 0.1, "S4": 0.06, "S5": -0.04, "S6": 0.04, "S7": 0.02, "S8": -0.37}, "reference_band_gap_eV": 0.56, "reference_energy_above_the_crystal_meV_per_atom": 1.4, "reference_structure": {"space_group": "Pbca", "cell": {"a": 7.459, "b": 12.433, "c": 12.428}, "sites": [["Tm", "8c", 0.1164, 0.1357, 0.2331], ["Tm", "8c", 0.1338, 0.6195, 0.9294], ["Cr", "8c", 0.1377, 0.6161, 0.5617], ["S", "8c", 0.101, 0.2324, 0.0128], ["S", "8c", 0.1289, 0.5199, 0.1221], ["S", "8c", 0.1303, 0.71, 0.7359], ["S", "8c", 0.1462, 0.5398, 0.3818]]}}, "ground_state": {"method": "r²SCAN", "program": "our DFT code", "energy_above_hull_meV_per_atom": 25, "magnetic_order_without_4f_moments": "antiferromagnetic"}, "notes_on_the_results": {"notes": ["The shifts of the crystal's sites run from the reference to the crystal, and are measured from the mean of the S atoms. The largest shift in any direction is 0.52 Å, of S.", "The path has a hump, 48% of the way from the crystal to the reference. It may be far smaller or absent on a better path, and another route could be easier. Without the hump, the barrier would be the reference's own height.", "The path has a gap at every point that was calculated.", "The remaining notes are on the crystal's structure and ground state.", "Calculated moments can open a gap as narrow as this crystal's in one that is really a metal, as r²SCAN's do in TaSe₂, though a real gap may also be wider."]}, "run_times": {"this_property": ["Our DFT code, r²SCAN relaxation (56 atoms, 16 k-points, spin-polarised, 10 steps): 11 min on 16 vCPUs (AMD EPYC).", "Our DFT code, r²SCAN single point (56 atoms, 45 k-points, spin-polarised): 6.7 min on 16 vCPUs (Intel Xeon).", "Our DFT code, r²SCAN single point with band energies, 2 runs (56 atoms, 45 k-points, spin-polarised): 4.9 min (bands at 4 k-points) and 23 min (bands at 54 k-points) on 16 vCPUs.", "Our DFT code, r²SCAN single point with Berry-phase polarisation, 7 runs (56 atoms, 16 k-points, spin-polarised): 4.7 to 11 min each on 16 vCPUs, summing to 58 min.", "Together these used 28 vCPU-hours."]}}